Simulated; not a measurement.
{"formula": "SrCu2AlSe4", "space_group": "I-42m", "property": "Bader charges", "method": {"name": "r²SCAN, with Bader's analysis of the density", "program": "our DFT code", "known_error": "In our tests on over 100 crystals, our DFT code's and VASP's mean charges of an element differed by 0.01 e in the median, and by about 0.3 e at most, in perchlorates, where our DFT code's match a calculation with all the electrons."}, "notes": ["A Bader charge is not an oxidation state: in a salt it's usually smaller, and in an alloy it also counts how the atoms share the space.", "Our own script averages the atoms' charges, and gives any maximum of the density on a bond between two like atoms of a non-metal or metalloid to those atoms.", "Electrons between the atoms, as in an electride, count as an atom's unless the density has a maximum there."], "values": {"mean_charges_e": {"Sr": 1.54, "Cu": 0.49, "Al": 2.23, "Se": -1.19}, "mean_basin_volumes_Å3": {"Sr": 18.9, "Cu": 16.1, "Al": 6.0, "Se": 31.2}}, "structure": {"cell": {"a": 6.708, "c": 8.083}, "sites": [["Sr", "2a", 0, 0, 0], ["Cu", "4d", 0, 0.5, 0.25], ["Al", "2b", 0, 0, 0.5], ["Se", "8i", 0.2043, 0.2043, 0.328]], "relaxed_in": "r²SCAN", "starting_structure": "a calculated one from the Alexandria database"}, "ground_state": {"method": "r²SCAN", "program": "our DFT code", "energy_above_hull_meV_per_atom": 69, "magnetic_order": "none"}, "run_times": {"this_property": ["Our DFT code, r²SCAN single point with Bader charges (8 atoms, 8×8×8 k-mesh): 26 s on 4 vCPUs (AMD EPYC)."]}}